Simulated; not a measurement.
{"formula": "ZnP", "space_group": "Pbca", "property": "Seebeck coefficient against doping and temperature", "of": {"carriers": "electrons"}, "method": {"name": "Boltzmann equation at a constant relaxation time, on r²SCAN's bands with spin–orbit coupling", "program": "The DFT code and BoltzTraP2 26.3.1", "known_error": "In our only tests with gaps over 1 eV in r²SCAN, on three oxides and TiCoSb, whose gaps reach 2.2 eV, it fell short of all 14 measured coefficients, typically by a third."}, "notes": ["BoltzTraP2 interpolated the bands from 467 k-points that symmetry leaves distinct, and misses further points near the edges by about 3 meV.", "Each mass is that of one parabolic band with as many electrons and the same conductivity or Seebeck coefficient. Those are of the electrons alone, and count the undoped crystal's own among them.", "The values without an axis are for grains of all orientations side by side.", "While one sign of carrier conducts, the coefficient depends on how the relaxation time changes with energy, and not on its length. The second set of values has scattering in proportion to the density of states, which in doped crystals missed measurements by more, nearly always falling short, and sometimes had the wrong sign.", "The highest power factor is sought among the dopings of 10¹⁷ to 10²¹ per cm³ that give the coefficient the carriers' own sign, and leave the Fermi level within 0.5 eV of the gap.", "Doping only moves the Fermi level in the static crystal's bands, which is crude at 10²¹ per cm³. Phonon drag and polarons are left out, and whether the crystal can be so doped or so heated isn't calculated."], "caution": "Some of these results are doubtful; see the notes after them.", "structure": {"cell": {"a": 5.404, "b": 6.97, "c": 7.292}, "sites": [["Zn", "8c", 0.0305, 0.1186, 0.1359], ["P", "8c", 0.1309, 0.5675, 0.9052]], "relaxed_in": "r²SCAN", "starting_structure": "a calculated one, made by putting other elements into a structure from the Materials Project or the Crystallography Open Database and relaxing it with the learned potential PET-OMat"}, "values": {"net_doping_per_cm3": [1e+18, 1e+19, 1e+20, 1e+21], "seebeck_coefficient_microvolt_per_K": {"300 K": [-532, -336, -153, -49], "600 K": [-627, -429, -238, -93], "900 K": [-651, -489, -295, -127]}, "seebeck_coefficient_with_scattering_by_density_of_states_microvolt_per_K": {"300 K": [-470, -277, -107, -21], "600 K": [-564, -367, -178, -41], "900 K": [-536, -420, -228, -64]}, "seebeck_coefficient_by_axis_microvolt_per_K": {"a": {"300 K": [-531, -334, -153, -49], "600 K": [-628, -430, -239, -91], "900 K": [-646, -489, -295, -126]}, "b": {"300 K": [-538, -341, -160, -51], "600 K": [-636, -439, -247, -95], "900 K": [-675, -495, -301, -127]}, "c": {"300 K": [-527, -330, -144, -47], "600 K": [-614, -416, -224, -90], "900 K": [-622, -479, -286, -130]}}, "conductivity_over_relaxation_time_1e18_per_ohm_m_s": {"300 K": [0.09, 0.89, 8.7, 68], "600 K": [0.08, 0.8, 7.8, 65], "900 K": [0.075, 0.72, 7.0, 61]}, "conductivity_over_relaxation_time_by_axis_1e18_per_ohm_m_s": {"a": {"300 K": [0.078, 0.77, 7.5, 60], "600 K": [0.07, 0.7, 6.8, 57], "900 K": [0.066, 0.62, 6.1, 53]}, "b": {"300 K": [0.1, 1.0, 10, 91], "600 K": [0.098, 0.98, 9.7, 87], "900 K": [0.094, 0.91, 9.0, 80]}, "c": {"300 K": [0.089, 0.89, 8.5, 52], "600 K": [0.074, 0.74, 7.0, 51], "900 K": [0.066, 0.62, 6.0, 49]}}, "undoped_seebeck_coefficient_microvolt_per_K": {"600 K": -147, "900 K": -102}, "undoped_seebeck_coefficient_with_scattering_by_density_of_states_microvolt_per_K": {"600 K": 310, "900 K": 256}, "undoped_seebeck_coefficient_by_axis_microvolt_per_K": {"a": {"600 K": -68, "900 K": -44}, "b": {"600 K": -533, "900 K": -372}, "c": {"600 K": 97, "900 K": 83}}, "undoped_conductivity_over_relaxation_time_1e18_per_ohm_m_s": {"600 K": 0.0004, "900 K": 0.022}, "undoped_conductivity_over_relaxation_time_by_axis_1e18_per_ohm_m_s": {"a": {"600 K": 0.00037, "900 K": 0.02}, "b": {"600 K": 0.00036, "900 K": 0.021}, "c": {"600 K": 0.00046, "900 K": 0.024}}, "undoped_carriers_of_each_sign_per_cm3": {"600 K": 2700000000000000.0, "900 K": 1.6e+17}, "fermi_level_above_the_conduction_band_bottom_eV": {"300 K": [-0.09, -0.03, 0.05, 0.23], "600 K": [-0.24, -0.12, 0.01, 0.22], "900 K": [-0.42, -0.24, -0.06, 0.19]}, "conductivity_mass_in_electron_masses": {"300 K": [0.31, 0.32, 0.32, 0.42], "600 K": [0.35, 0.35, 0.36, 0.43], "900 K": [0.39, 0.39, 0.4, 0.47]}, "seebeck_mass_in_electron_masses": {"300 K": [1.4, 1.4, 1.3, 1.7], "600 K": [1.4, 1.4, 1.4, 1.6], "900 K": [1.5, 1.5, 1.5, 1.6]}, "highest_power_factor_over_relaxation_time_1e10_W_per_m_K2_s": {"300 K": 20, "600 K": 57, "900 K": 99}, "doping_at_that_power_factor_per_cm3": {"300 K": 1e+20, "600 K": 6e+20, "900 K": 8e+20}, "seebeck_coefficient_at_that_power_factor_microvolt_per_K": {"300 K": -145, "600 K": -119, "900 K": -144}, "gap_of_these_bands_eV": 1.06}, "ground_state": {"method": "r²SCAN", "program": "dft", "energy_above_hull_meV_per_atom": 43, "magnetic_order": "none"}, "notes_on_the_results": {"notes": ["The undoped crystal's own electrons and holes change the coefficient by 10 μV/K or more up to 10¹⁸ per cm³ at 900 K, and the second set's often at heavier doping and lower temperature too. Those values hang on the gap, and on giving electrons and holes the same relaxation time. r²SCAN usually makes a gap too narrow. HSE06 gives these bands a gap of 1.41 eV.", "The bands have a gap of 1.06 eV, against a gap of 1.07 eV without spin–orbit coupling.", "Within 0.3 eV of their bottom, the conduction bands have minima at a point near k = (0, 0, 0.38) (2 valleys), at a point near k = (0.29, 0.25, 0.12) (8 valleys, 0.01 eV higher) and at a point near k = (0, 0, 0.42) (2 valleys, 0.18 eV higher). Here k is in the reciprocal axes of the conventional cell. Valleys with a barrier of under 15 meV between them count as one.", "The undoped values hang on the gap, and the coefficient above all on the assumption that electrons and holes have the same relaxation time. At 600 and 900 K the two sets disagree even in its sign, so the bands alone don't settle it. At 600 K they hold only for a perfect crystal, since a real one's defects can outnumber so few carriers. At 600 K the coefficient can be tens of μV/K off, since the sums count no state over 18 kT from the Fermi level. At 300 K the gap is too wide for the sums to give them.", "The remaining notes are on the crystal's structure and ground state.", "At its size, the gap in r²SCAN is typically 20 to 40% too narrow, by our tests, and can be under half the real one."]}, "run_times": {"this_property": ["r²SCAN+SOC single point with band energies, 4 runs (16 atoms, 48 k-points): from 8 s (bands at 30 k-points) to 2.6 min (bands at 261 k-points) on 16 vCPUs, summing to 3.5 min.", "BoltzTraP2, band interpolation and Boltzmann transport (16 atoms, 11 bands, 467 irreducible k-points): 15 s on 4 vCPUs (AMD EPYC).", "BoltzTraP2, band interpolation and search for valleys (16 atoms, 11 bands, 467 irreducible k-points): 12 s on 4 vCPUs (AMD EPYC).", "Together these used 57 vCPU-minutes."]}}